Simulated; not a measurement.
{"formula": "MgV2O2F8", "space_group": "C2/m", "property": "lattice thermal conductivity", "of": {"temperature_K": 300}, "method": {"name": "the phonons' Boltzmann equation with three-phonon, four-phonon and isotope scattering, and wave-like tunnelling between branches, on forces from r²SCAN+rVV10", "program": "The DFT code, phono3py 4.13 and FourPhonon 1.3, with our own scripts for the force constants", "known_error": "In our test of r²SCAN+rVV10 near 300 K on 14 crystals of layers or chains, and none of molecules, it was typically a factor of 1.4 from the measured value, and mostly too high."}, "notes": ["The crystal is taken as perfectly ordered, and any mixing of its elements on one kind of site, as in a solid solution, would usually lower the conductivity, and greatly if their masses differ widely.", "The conductivity is a mean over directions, for the perfect lattice as it is at 0 K, whether or not that survives to this temperature.", "The force constants were fitted to the forces in 108 randomly displaced supercells, with Born charges found by perturbation theory with r²SCAN.", "The strongest bonds set the cubic forces' share, which says little of a loosely held atom.", "The carriers' medians are weighted by the heat that each mode carries, and that of the free path needn't be the product of the other two. These medians follow whichever modes still carry the heat, so more scattering can raise them.", "Branches are counted from the lowest at each wavevector.", "The phonons' mesh has 686 wavevectors, and a listed mode's share of the heat is that of all its equivalent wavevectors together. The modes nearest Γ also stand for the longer waves that the mesh misses, so their shares, and those of the lowest frequencies, depend on the mesh. The four-phonon rates are sampled at random, so the lifetime and share of a mode that is scattered mostly that way can be far off.", "Tunnelling between branches is in the conductivity, and is left out of the shares of the heat and of the medians.", "An element's sites are numbered in the order in which the structure lists them.", "Wavevectors q are in the reciprocal axes of the conventional cell.", "The remaining notes are on the crystal's structure and ground state.", "In our tests on thirteen oxides of pentavalent V, the gap in r²SCAN was from 13% narrower than the measured one to 30% wider, and more often wider."], "caution": "Some of these results are doubtful; see the notes after them.", "structure": {"cell": {"a": 8.445, "b": 6.393, "c": 7.465, "beta": 117.15}, "sites": [["Mg", "2a", 0, 0, 0], ["V", "4i", 0.3114, 0, 0.7783], ["O", "4i", 0.2315, 0, 0.5455], ["F", "4i", 0.1139, 0, 0.8197], ["F", "4i", 0.452, 0, 0.138], ["F", "8j", 0.1686, 0.2191, 0.1657]], "relaxed_in": "r²SCAN+rVV10", "starting_structure": "a guess, made by putting other elements into another crystal's structure, and relaxing or resizing it with learned potentials"}, "values": {"conductivity_W_per_m_K": 1.9, "conductivity_by_axis_W_per_m_K": {"a": null, "b": 3.1, "c": null}, "principal_conductivities_W_per_m_K": [null, null, 3.1], "isotopically_pure_conductivity_W_per_m_K": 2.0, "conductivity_in_100_nm_grains_W_per_m_K": 1.8, "frequency_below_which_heat_is_carried_in_100_nm_grains_cm-1": {"50%": 67, "90%": 334}, "percent_of_heat_by_the_lowest_three_branches_in_100_nm_grains": 62, "lattice_thermal_diffusivity_mm2_per_s": 0.84, "isochoric_heat_capacity_MJ_per_m3_K": 2.32, "heat_carriers": {"median_free_path_nm": 7.7, "median_speed_km_per_s": 2.4, "median_lifetime_ps": 2.8, "percent_of_heat_capacity_that_carries_half_the_heat": 2.2}, "frequency_below_which_heat_is_carried_cm-1": {"50%": 58, "90%": 322}, "percent_of_heat_by_frequency_cm-1": {"0 to 50": 43, "50 to 100": 30, "100 to 150": 6, "150 to 200": 3, "200 to 250": 2, "250 to 300": 4, "300 to 350": 5, "350 to 400": 3, "400 to 450": 1, "over 450": 4}, "percent_of_heat_by_branch": {"1": 12, "2": 30, "3": 24, "4": 7, "5": 2, "6": 1, "7 to 39": 23}, "modes_that_carry_the_most_heat": [{"branch": 3, "at": "q = (1/7, 0, 0)", "equivalent_wavevectors": 2, "frequency_cm-1": 26, "speed_km_per_s": 4.3, "lifetime_ps": 20, "percent_of_heat": 2.6}, {"branch": 3, "at": "q = (1/7, 0, −1/7)", "equivalent_wavevectors": 2, "frequency_cm-1": 25, "speed_km_per_s": 4.2, "lifetime_ps": 17, "percent_of_heat": 2.3}, {"branch": 3, "at": "q = (0, 1/7, 0)", "equivalent_wavevectors": 2, "frequency_cm-1": 43, "speed_km_per_s": 5.4, "lifetime_ps": 8.0, "percent_of_heat": 2.1}, {"branch": 2, "at": "q = (1/7, 1/7, 0)", "equivalent_wavevectors": 4, "frequency_cm-1": 28, "speed_km_per_s": 3.4, "lifetime_ps": 10, "percent_of_heat": 1.7}, {"branch": 3, "at": "q = (1/7, 1/7, 0)", "equivalent_wavevectors": 4, "frequency_cm-1": 44, "speed_km_per_s": 4.5, "lifetime_ps": 4.4, "percent_of_heat": 1.3}, {"branch": 2, "at": "q = (1/7, 1/7, −1/7)", "equivalent_wavevectors": 4, "frequency_cm-1": 27, "speed_km_per_s": 3.5, "lifetime_ps": 7.5, "percent_of_heat": 1.2}, {"branch": 3, "at": "q = (0, 1/7, 1/7)", "equivalent_wavevectors": 4, "frequency_cm-1": 44, "speed_km_per_s": 5.2, "lifetime_ps": 3.3, "percent_of_heat": 1.2}, {"branch": 3, "at": "q = (1/7, 1/7, −1/7)", "equivalent_wavevectors": 4, "frequency_cm-1": 43, "speed_km_per_s": 4.7, "lifetime_ps": 3.9, "percent_of_heat": 1.2}], "heat_capacity_weighted_anharmonic_linewidth_percent_of_frequency": 4.1, "cubic_forces_at_classical_thermal_displacements_percent_of_harmonic": 17, "four_phonon_percent_of_heat_carrying_phonons_scattering": 26, "tunnelling_percent_of_conductivity": 18}, "ground_state": {"method": "r²SCAN+rVV10", "program": "dft", "energy_above_hull_meV_per_atom": 0, "magnetic_order": "none"}, "notes_on_the_results": {"notes": ["The direction of the lowest principal value lies 3° from the normal to a and b.", "The lowest value by direction isn't settled, since much of it is tunnelling between modes, which this method overestimates across weakly bound layers or chains. So only the highest counts as a value.", "The conductivity would be 40% higher without four-phonon scattering, and 3% lower in the relaxation-time approximation.", "Our own correction for the longest sound waves, which phono3py's mesh samples poorly, gives 7% of the conductivity.", "The grains' walls are taken to scatter every phonon. The conductivity in grains includes 0.35 W/(m K) of tunnelling, which was calculated again with the walls' scattering added to the modes' widths.", "Tunnelling isn't calculated again for the mean values without four-phonon scattering and with one isotope of each element, but is held at 0.34 W/(m K).", "By the fitted force constants, the lowest optical mode at Γ is 41 cm⁻¹, with 89% of its kinetic energy on F (52% on F3 and 21% on F1); and the lowest mode of the waves that double the cell, at q = (0, 0, 1/2), is 21 cm⁻¹, moving the atoms mostly along b, with 49% of its kinetic energy on F (24% on F3 and 12% on F2), 33% on V and 11% on O. Under 40 cm⁻¹ the fit can be off by tens of cm⁻¹, and can hide a weak instability. A mode can be low because its atoms are heavy, so these shares needn't show which atom is held most loosely.", "At 300 K its phonons are strongly damped. Heat then also shifts their frequencies, which is left out, and can change the value by a third or more.", "A separate calculation of its harmonic spectrum, by frozen waves, found no imaginary mode at its own wavevectors."]}, "run_times": {"this_property": ["Drawing of randomly displaced supercells: 2 s on 4 vCPUs (AMD EPYC).", "r²SCAN+rVV10 single point, 88 runs: from 6 s (65 atoms, 4 k-points) to 15 s (65 atoms, 12 k-points) on 16 vCPUs, summing to 13 min.", "r²SCAN+rVV10 single point, 24 runs: from 11 s (39 atoms, 4 k-points) to 20 s (52 atoms, 4 k-points) on 4 vCPUs (AMD EPYC), summing to 6.0 min.", "r²SCAN DFPT permittivity and Born charges with their ground state (13 atoms, 60 k-points, further k-points of its own for the field's response): 13 s on 16 vCPUs (AMD EPYC).", "phono3py and FourPhonon, phonon Boltzmann transport with three-phonon scattering and randomly sampled four-phonon processes, after a fit of force constants to given forces (13 atoms, 686 three-phonon q-points): 6.4 min on 16 vCPUs (AMD EPYC).", "Together these used 5.7 vCPU-hours."]}}